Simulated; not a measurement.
{"formula": "Cs4PtH6", "space_group": "Im-3m", "property": "plasma frequency and Fermi velocity", "method": {"name": "r²SCAN+rVV10", "program": "The DFT code and BoltzTraP2 26.3.1", "known_error": "In our tests on 28 metals, its plasma frequencies missed the measured ones by 13% in the median and were mostly too high, most of all in the magnets Fe and FeSn, at 1.7 and 2.6 times the measured."}, "notes": ["BoltzTraP2 interpolated the bands from 35 irreducible k-points. The sums over the Fermi surface are at 300 K, without spin–orbit coupling. The plasma frequency is Drude's, unscreened. All electrons are taken to have one mean free path λ, which isn't calculated. Correlations that make electrons heavier are left out.", "These are the figures of the magnetic order that is given, and can change much with that order.", "The remaining notes are on the crystal's structure and ground state.", "r²SCAN+rVV10 can give a metal moments that are too large, or that the real one lacks, and can choose the wrong order."], "values": {"plasma_frequency_eV": 1.84, "rms_fermi_velocity_1e5_m_per_s": 3.05, "resistivity_times_mean_free_path_1e-16_ohm_m2": 48.9, "spin_polarisation_of_current_percent": 29}, "structure": {"cell": {"a": 8.827}, "sites": [["Cs", "8c", 0.25, 0.25, 0.25], ["Pt", "2a", 0, 0, 0], ["H", "12e", 0.1871, 0, 0]], "relaxed_in": "r²SCAN+rVV10", "starting_structure": "a calculated one, made by putting other elements into a structure from the Materials Project or the Crystallography Open Database and relaxing it with the learned potential PET-OMat"}, "ground_state": {"method": "r²SCAN+rVV10", "program": "dft", "energy_above_hull_meV_per_atom": 73, "magnetic_order": "ferromagnetic"}, "notes_on_the_results": {"notes": ["The mean plasma frequency is 1.48 eV for the majority spin and 1.10 eV for the minority spin, which add in squares. In these sums the two spins have 0.38 and 0.06 states per eV and atom, with root-mean-square velocities of 2.64 and 4.90 × 10⁵ m/s. With one relaxation time, the current's spin polarisation is 29%, in favour of the majority spin."]}, "run_times": {"this_property": ["r²SCAN+rVV10 single point with band energies, 3 runs (11 atoms, 7×7×7 k-mesh, spin-polarised): from 13 s (bands at 16 k-points) to 25 s (bands at 320 k-points) on 16 vCPUs (Intel Xeon), summing to 52 s.", "BoltzTraP2, band interpolation and Boltzmann transport, 2 runs (11 atoms): 4 s (8 bands, 16 irreducible k-points) and 4 s (6 bands, 35 irreducible k-points) on 4 vCPUs (AMD EPYC).", "Together these used 14 vCPU-minutes."]}}